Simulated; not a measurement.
{"formula": "La2Cu4GaSn3", "space_group": "P-4m2", "property": "orbital make-up of the electronic states", "method": {"name": "r²SCAN, with Löwdin's projections of the states", "program": "our DFT code", "known_error": "In our tests on 61 crystals, our DFT code and VASP agreed within 0.05 eV on a centre and 1 point on a share nine times in ten, but another choice of orbitals often changes a share by 10 to 60% of itself, and typically moves a centre by 0.1 eV, or by 0.3 for an early metal's d and 0.7 for a metal's p."}, "notes": ["Our DFT code projects the states on free atoms' orbitals, made orthogonal by Löwdin's method, and our own script averages over energy, so counts and shares are approximate.", "A shell's centre is the mean energy of the middle 80% of its filled states, over all its element's atoms, and its marks are the means around their 10% and 90% points. Its count includes its share of the bonds, so a formally empty shell has one too.", "Energies are from the Fermi level, and states are counted down to −12 eV, or −17 for La 5d, Ga 4s, Ga 4p, Sn 5s and Sn 5p. A shell may have gaps between its marks, so its centre is a mean and needn't be a level. Weight in a distant band can pull a mark far out, and the centre too.", "Densities of states are of both spins, and are converged to about 5%, except beside narrow peaks and in dips. Those at the Fermi level are averaged over about 0.1 eV, so beside a steep edge they take in its tail.", "The rest of the states lies in shells that aren't named, such as most elements' outer s, or in no orbital, as between the atoms. Most metals' empty p shells aren't projected on, so their neighbours' counts and shares take in part of that weight.", "The d shell of La is wide enough to take in part of the neighbours' states, so its weight in the filled states and at the Fermi level can be too high.", "The f shell of La is empty in the free atom, so its count is mixed in from other states, and its weight in the filled states and at the Fermi level depends much on the projection.", "These states are calculated without spin–orbit coupling, which would split Sn 5p."], "values": {"filled_shells": {"La 5d": {"electrons_per_atom": 2.3, "centre_eV": -2.25, "lower_mark_eV": -6.9, "upper_mark_eV": -0.3}, "La 4f": {"electrons_per_atom": 0.2, "centre_eV": -1.64, "lower_mark_eV": -4.6, "upper_mark_eV": -0.2}, "Cu 3d": {"electrons_per_atom": 9.7, "centre_eV": -3.28, "lower_mark_eV": -4.0, "upper_mark_eV": -2.4}, "Ga 4s": {"electrons_per_atom": 1.3, "centre_eV": -6.14, "lower_mark_eV": -9.2, "upper_mark_eV": -1.8}, "Ga 4p": {"electrons_per_atom": 2.3, "centre_eV": -2.83, "lower_mark_eV": -7.5, "upper_mark_eV": -0.6}, "Sn 5s": {"electrons_per_atom": 1.4, "centre_eV": -7.69, "lower_mark_eV": -9.3, "upper_mark_eV": -2.9}, "Sn 5p": {"electrons_per_atom": 3.1, "centre_eV": -2.73, "lower_mark_eV": -5.3, "upper_mark_eV": -0.7}}, "states_at_the_fermi_level_per_eV_per_atom": 0.38, "mean_states_per_eV_per_atom_in_ranges_from_the_fermi_level": {"−1.5 to 0 eV": 0.54, "−0.3 to 0 eV": 0.4, "0 to 0.3 eV": 0.37, "0 to 1.5 eV": 0.3}, "shares_at_the_fermi_level_percent": {"La 5d": 33, "Sn 5p": 30, "Cu 3d": 12, "Ga 4p": 9, "La 4f": 5, "Sn 5s": 2, "Ga 4s": 2, "the rest": 7}, "states_at_the_fermi_level_per_eV_per_atom_of_its_element": {"La 5d": 0.62, "La 4f": 0.093, "Cu 3d": 0.12, "Ga 4s": 0.074, "Ga 4p": 0.35, "Sn 5s": 0.029, "Sn 5p": 0.37}}, "structure": {"cell": {"a": 4.414, "c": 10.594}, "sites": [["La", "2g", 0, 0.5, 0.2484], ["Cu", "1a", 0, 0, 0], ["Cu", "1b", 0.5, 0.5, 0], ["Cu", "2g", 0, 0.5, 0.6271], ["Ga", "1c", 0.5, 0.5, 0.5], ["Sn", "1d", 0, 0, 0.5], ["Sn", "2g", 0, 0.5, 0.8697]], "relaxed_in": "r²SCAN", "starting_structure": "a calculated one from the Alexandria database"}, "ground_state": {"method": "r²SCAN", "program": "our DFT code", "energy_above_hull_meV_per_atom": 0, "magnetic_order": "none"}, "notes_on_the_results": {"notes": ["Within 1.5 eV of the Fermi level the density of states, per eV and atom and averaged over about 0.1 eV, is highest (0.73) at −1.10 eV. Within 1.5 eV of the Fermi level it is lowest (0.12) at +1.00 eV."]}, "run_times": {"this_property": ["Our DFT code, r²SCAN single point with density of states (10 atoms, 256 k-points, 1,575-point k-mesh for the density of states): 41 s on 16 vCPUs (AMD EPYC)."]}}